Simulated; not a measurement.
{"formula": "K2VTe3", "space_group": "P-1", "property": "refractive index and optical absorption", "method": {"name": "r²SCAN+rVV10 by independent particles, moved to HSE06's gap, without excitons, local fields, phonons or spin–orbit coupling", "program": "dft", "known_error": "We have no test on magnets, and in our tests on 54 other crystals with direct gaps over 1.2 eV, it missed the refractive index measured below the gap by 3% on average."}, "notes": ["In a magnet one shift for all transitions is crude, and those within an ion's own shell, which colour many such crystals, are missing. If p, d or f levels of Te form a band edge, spin–orbit coupling mixes them, which can brighten a weak or forbidden transition, though not one that parity forbids, and can shrink the spread between polarisations.", "HSE06 can open a false gap in a magnetic chalcogenide, pnictide or intermetallic compound of V, Cr, Fe, Co or Ni that is really a metal, or make a real gap far too wide: in one of our tests three times the measured one.", "The onsets share the error of HSE06's gap. In our tests on 44 magnetic insulators of 3d metals, HSE06 missed the measured gap, mostly an edge of absorption, by 0.7 eV on average, and was usually too wide.", "The remaining notes are on the crystal's structure and ground state.", "Without a U, the gap in r²SCAN+rVV10 of a compound with moments on an open d shell can be several times too narrow.", "r²SCAN+rVV10 can choose the wrong magnetic order, or give one to a crystal that really has none."], "caution": "The crystal's structure or ground state is in some doubt; see the notes after the results.", "values": {"refractive_index_at_long_wavelengths": 2.56, "electronic_permittivity": 6.56, "refractive_index_at_589_nm": 2.91, "refractive_index_at_589_nm_by_polarisation": {"at 32° from c": 2.53, "at 9° from a": 2.71, "at 47° from b": 3.42}, "birefringence_at_long_wavelengths": 0.435, "birefringence_at_589_nm": 0.89, "abbe_number": null, "onset_of_direct_absorption_at_1_per_μm_eV": 1.4, "onset_above_band_gap_eV": 0.01, "onset_of_direct_absorption_at_10_per_μm_eV": 1.86, "direct_absorption_at_589_nm_per_μm": 17, "efficiency_of_an_ideal_solar_cell_0.5_μm_thick_by_direct_absorption_percent": 32.7}, "structure": {"cell": {"a": 7.316, "b": 7.628, "c": 9.043, "alpha": 73.57, "beta": 70.87, "gamma": 69.73}, "sites": [["K", "2i", 0.0905, 0.1837, 0.1374], ["K", "2i", 0.3757, 0.5238, 0.3144], ["V", "2i", 0.3683, 0.0508, 0.6753], ["Te", "2i", 0.136, 0.3706, 0.7216], ["Te", "2i", 0.2763, 0.9169, 0.4842], ["Te", "2i", 0.3856, 0.8125, 0.9274]], "relaxed_in": "r²SCAN+rVV10", "starting_structure": "a calculated one from the Open Quantum Materials Database"}, "ground_state": {"method": "r²SCAN+rVV10", "program": "dft", "energy_above_hull_meV_per_atom": 39, "magnetic_order": "antiferromagnetic"}, "notes_on_the_results": {"notes": ["Every transition is moved up by 0.70 eV, which makes the least direct gap 1.40 eV, as in HSE06. That is also its band gap.", "The transition across r²SCAN+rVV10's least direct gap is weak: its Kane energy 2|p|²/m is 0.11 eV, as a mean over polarisations. The first transition at that point whose mean Kane energy is 1 eV or more lies 1.35 eV higher.", "Some polarisation reaches 1 per μm at 1.40 eV, and at 1.51 eV all of them do, a spread of 0.10 eV. The first polarisation lies at 22° from c and the last at 8° from b, 79° apart.", "Up to 8 eV, the mean ε₂, smoothed by 0.1 eV, has peaks of 6.7 at 3.4 eV and 5.5 at 7.5 eV.", "Light of 589 nm lies above the direct gap, so the index there is the real part of a complex one, which we haven't tested and which can change fast with the wavelength. The mean index doesn't rise from 656 nm to 486, where it is 3.11 and 2.80, so it has no Abbe number.", "Sunlight (AM1.5G) offers 33.1 mA/cm² above the band gap of 1.40 eV, of which a film 500 nm thick on a mirror, with no reflection at its front, absorbs 32.3. With only the radiative loss of a perfect absorber with that gap, a film's efficiency would be 32.7%.", "The remaining notes are on the crystal's structure and ground state.", "Against the structure on which the magnetic orders were first compared, the lowest one's relaxation strains the crystal by up to 1.5% and shifts atoms by up to 0.09 Å."]}, "run_times": {"this_property": ["HSE06 single point with band energies (24 atoms, 9 k-points, bands at 9 k-points, spin-polarised): 79 s on 32 vCPUs (AMD EPYC).", "r²SCAN+rVV10 single point with independent-particle optics (24 atoms, 50 k-points, 326 bands, k·p interpolation between the k-points, spin-polarised): 2.7 min on 16 vCPUs (AMD EPYC).", "r²SCAN+rVV10 single point with independent-particle optics (24 atoms, 50 k-points, 1 k-point for the optics, 61 empty bands, spin-polarised): 2.2 min on 16 vCPUs (AMD EPYC).", "Together these used 2.0 vCPU-hours."]}}